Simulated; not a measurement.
{"fragment": "NHN", "formula": "HN2", "face": "W(110)", "about": "Part of a network of reactions for the thermal atomic layer deposition of W on itself. The slab was cut from the crystal at rev-vdW-DF2's lattice (a = 3.172 Å), and is 6.7 Å thick, with its lowest 50% of atoms held. In rev-vdW-DF2's tests of this slab with Cl, CO and an adatom, a finer k-mesh than the energies' moved an energy of adsorption by up to 0.04 eV (2.1%), a wider cell (where the site was the same) by 0.010 eV (0.5%), and more held layers by 0.02 eV (0.8%), where the percentages are of those energies' mean size.", "method": "Plane-wave PAW DFT. rev-vdW-DF2 made the structures and vibrations, from starts that learned potentials proposed, and r²SCAN+rVV10, optB88-vdW and RPBE are single points on those structures. optB88-vdW is close kin to rev-vdW-DF2, so their agreement shows little, and RPBE has no dispersion, so it binds large fragments too weakly. A star marks what is adsorbed. Each fragment is alone in its cell on a clean face, where a film that grows is crowded and rough. Energies are electronic, with no zero-point energy unless they say so. The slab is W64, with its lowest 32 atoms held, in a cell of 1.14 nm² by 22.5 Å, with a dipole correction. Its k-mesh is 3×3 for structures and 3×3 for energies, which are extrapolated from a Gaussian smearing of 0.2 eV. Each energy had a search for lower electronic states. rev-vdW-DF2's also tested for a magnet, and the other methods have spin only where it found one. Free molecules and solids were relaxed in rev-vdW-DF2 too, in cells and meshes of their own, and each method has one cutoff for them and the slab. Atoms count as bonded within 1.22 times the sum of their covalent radii plus 0.1 Å, and hollows of different stacking aren't told apart. Wavenumbers are with the slab held still, so by the reduced mass the stretch of a bond to one of its atoms is too low, by up to about half where that atom is much the lighter.", "search": "The learned potential PET-MAD relaxed 40 starts, which were made by docking it at random sites. It then tried 16 changes to the lowest. Another learned potential relaxed 96 more starts. DFT relaxed 4 of the proposed structures.", "known_errors": ["Against 9 binding energies of H, O and small molecules on Ru, Rh and Ir, derived from measurements, the mean absolute error was 0.33 eV (29% of the mean size) in rev-vdW-DF2, 0.49 (43%) in r²SCAN+rVV10, 0.33 (29%) in optB88-vdW and 0.29 (25%) in RPBE. In rev-vdW-DF2, all of them were too strong. RPBE's error is mostly that of NH₃ and two alkanes, which it binds too weakly or not at all. In rev-vdW-DF2, 7 differences between them of over 0.2 eV (0.61 on average) were 25% off, and 100% had the right sign. So rev-vdW-DF2 missed our pass mark (0.2 eV and 25%, with differences under 50% off and 85% right in sign). Trends between faces are barely tested. No measured case had a halogen, a precursor or a large ligand, or was on Mo or a compound.", "A random 75 early fragments were searched again, about three times as hard and from another seed. In rev-vdW-DF2 that found a state over 0.1 eV lower (3% of a mean formation energy) in 6 of them, by at most 0.8 eV. The larger ones among them had had about 50 to 65 starts on PET-MAD, where later ones have 112."], "first_starts_that_became_something_else_on_PET-MAD": {"N2* + H*": 1}, "formation_energy_eV": {"reaction": "2 NH3(g) → NHN* + 2.5 H2(g)", "rev-vdW-DF2": -0.39, "r²SCAN+rVV10": -0.39, "optB88-vdW": -0.39, "RPBE": 0.46, "range": "0.85 eV, 209% of their mean size (0.00 eV without RPBE)", "signs": "differ, but only by RPBE's"}, "in_rev-vdW-DF2": {"bonded": "N to 3 W; N to 2 W", "bonds_to_the_slab_Å": {"N1–W(s)": [2.02, 2.14, 2.3], "N2–W(s)": [2.09, 2.2]}, "own_bonds_Å": {"N1–N2": 1.46, "N2–H3": 1.03}, "bader_charge_e": -1.36, "bader_charges_e": {"N1": -0.91, "N2": -0.85, "H3": 0.4}, "work_function_eV": {"clean": 5.02, "with_it": 4.73}, "d_band_centre_of_the_bonded_atoms_when_clean_eV": 0.0, "largest_move_of_a_slab_atom_Å": 0.11, "wavenumbers_cm-1": "229 332 375 478 510 633 813 1182 3347", "structure_Å": "N1 0.00 0.00 1.30; N2 0.61 -1.29 1.60; H3 0.48 -1.56 2.58; W(s) -0.67 -1.79 0.03; W(s) -1.56 0.82 0.09; W(s) 1.26 0.91 0.01; W(s) 2.15 -1.77 0.10"}, "run_times": ["a search for a fragment's poses with the learned potential PET-MAD (67 atoms): 94 s on 16 vCPUs (AMD EPYC).", "relaxations with a learned potential, and not DFT (67 atoms): 11 s on one shared H100.", "rev-vdW-DF2 relaxation of a slab, 5 runs (64 to 67 atoms): 78 to 431 s each on 16 vCPUs (AMD EPYC, Intel Xeon).", "rev-vdW-DF2 single point on a slab, with a search for lower electronic states, 3 runs (64 to 67 atoms): 35 to 655 s each on 16 vCPUs (AMD EPYC, Intel Xeon).", "r²SCAN+rVV10 single point on a slab, with a search for lower electronic states, 2 runs (64 to 67 atoms): 196 to 413 s each on 16 vCPUs (Intel Xeon).", "optB88-vdW single point on a slab, with a search for lower electronic states, 2 runs (64 to 67 atoms): 44 to 75 s each on 16 vCPUs (AMD EPYC).", "RPBE single point on a slab, with a search for lower electronic states, 2 runs (64 to 67 atoms): 36 to 39 s each on 16 vCPUs (AMD EPYC).", "rev-vdW-DF2 force constants of an adsorbate by finite differences in the DFT code (67 atoms): 382 s on 16 vCPUs (AMD EPYC)."]}